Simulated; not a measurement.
{"formula": "C7H8CuIN2O2", "space_group": "P-1", "property": "Bader charges", "method": {"name": "r²SCAN+rVV10, with Bader's analysis of the density", "program": "our DFT code", "known_error": "In our tests on over 100 crystals, our DFT code's and VASP's mean charges of an element differed by 0.01 e in the median, and by about 0.3 e at most, in perchlorates, where our DFT code's match a calculation with all the electrons."}, "notes": ["Sites are numbered by element in the order of the structure's list, and are given only where an element's atoms differ by 0.05 e or more.", "A Bader charge is not an oxidation state: in a salt it's usually smaller, and in an alloy it also counts how the atoms share the space.", "Our own script averages the atoms' charges, and gives any maximum of the density on a bond between two like atoms of a non-metal or metalloid to those atoms.", "The values leave out spin–orbit coupling.", "The remaining notes are on the crystal's structure and ground state.", "r²SCAN binds monovalent Cu in halides too weakly against divalent Cu and the metal, by 0.3 to 0.5 eV for each Cu atom in our tests against measurement. So it makes the real CuCl, CuBr and CuI unstable, and halides with less Cu too stable.", "r²SCAN+rVV10 puts Cu's and Ag's filled d levels too high, so such a compound's gap is typically 0.6 to 1.1 eV too narrow, and can close."], "structure": {"cell": {"a": 4.166, "b": 9.644, "c": 11.223, "alpha": 83.01, "beta": 89.3, "gamma": 84.39}, "sites": [["N", "2i", 0.1064, 0.1989, 0.2207], ["N", "2i", 0.2546, 0.7145, 0.6397], ["H", "2i", -0.0125, 0.9208, 0.1195], ["H", "2i", 0.0716, 0.5673, 0.917], ["H", "2i", 0.1968, 0.1244, 0.2863], ["H", "2i", 0.1484, 0.8517, -0.0131], ["H", "2i", 0.2494, 0.2226, 0.149], ["H", "2i", 0.2655, 0.5906, 0.3433], ["H", "2i", 0.3997, 0.9342, 0.0797], ["H", "2i", 0.4178, 0.37, 0.4769], ["Cu", "2i", 0.1771, 0.8875, 0.5237], ["C", "2i", 0.1111, 0.6975, 0.7486], ["C", "2i", 0.19, 0.5769, 0.8304], ["C", "2i", 0.1979, 0.8703, 0.0784], ["C", "2i", 0.4124, 0.4727, 0.7984], ["C", "2i", 0.4419, 0.5111, 0.3151], ["C", "2i", 0.4867, 0.3449, 0.8849], ["C", "2i", 0.4721, 0.6107, 0.6107], ["O", "2i", 0.2722, 0.7398, 0.1529], ["O", "2i", 0.3444, 0.3194, 0.9792], ["I", "2i", 0.2959, 0.112, 0.6258]], "relaxed_in": "r²SCAN+rVV10", "starting_structure": "a measured one from the Crystallography Open Database"}, "values": {"mean_charges_e": {"N": -1.3, "H": 0.17, "Cu": 0.45, "C": 0.52, "O": -1.2, "I": -0.45}, "charges_of_unlike_sites_e": {"H1": 0.06, "H2": 0.11, "H3": 0.44, "H4": 0.07, "H5": 0.47, "H6": 0.09, "H7": 0.04, "H8": 0.08, "C1": 1.07, "C2": 0.0, "C3": 0.43, "C4": -0.01, "C5": -0.01, "C6": 1.64, "C7": 0.49, "O1": -1.15, "O2": -1.24}, "mean_basin_volumes_Å3": {"N": 14.7, "H": 5.5, "Cu": 14.3, "C": 8.8, "O": 15.0, "I": 41.7}}, "ground_state": {"method": "r²SCAN+rVV10", "program": "our DFT code", "energy_above_hull_meV_per_atom": 199, "magnetic_order": "none"}, "notes_on_the_results": {"notes": ["The remaining notes are on the crystal's structure and ground state.", "Its volume ends 7% smaller than in the measured structure from which it began. The calculation leaves out thermal and zero-point expansion."]}, "run_times": {"this_property": ["Our DFT code, r²SCAN+rVV10 single point with Bader charges (42 atoms, 96 k-points): 47 s on 16 vCPUs (AMD EPYC)."]}}